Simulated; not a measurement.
{"formula": "MgGeO3", "space_group": "R-3", "property": "band gap", "method": {"name": "HSE06, without phonons or spin–orbit coupling, but for the values that name the coupling", "program": "dft"}, "notes": ["HSE06's band edges were sought on its k-mesh, at points where the ground state's bands lie at or near their edges, and where its own levels pointed to a narrower gap. So a place that symmetry doesn't fix is usually taken from those bands, and is only rough.", "Coordinates of k are in the reciprocal axes of the conventional cell.", "The remaining notes are on the crystal's structure and ground state.", "The measured crystal that matches it was made under high pressure, and may be only metastable at normal pressure.", "A real form can lie above another if it is made at high pressure or temperature. DFT can also misrank two forms, as r²SCAN puts rutile above anatase, and hcp Co above bcc."], "caution": "The crystal's structure or ground state is in some doubt; see the notes after the results.", "values": {"band_gap_eV": 5.94, "gap_type": "indirect", "valence_top_at": "near k = (0.15, 0.14, 0.02)", "conduction_bottom_at": "Γ", "least_direct_gap_eV": 6.08, "least_direct_gap_at": "Γ", "band_gap_with_spin_orbit_eV": 5.94}, "measured": ["Measured on MgGeO3 (Pbca): optical gap 5.68 eV (polycrystal, 295 K, diffuse reflectance)."], "structure": {"cell": {"a": 4.943, "c": 13.749}, "sites": [["Mg", "6c", 0, 0, 0.1415], ["Ge", "6c", 0, 0, 0.3463], ["O", "18f", 0.0175, 0.3759, 0.9227]], "relaxed_in": "r²SCAN", "starting_structure": "a measured one from the Crystallography Open Database"}, "ground_state": {"method": "r²SCAN", "program": "dft", "energy_above_hull_meV_per_atom": 9, "band_gap_eV": 4.86, "magnetic_order": "none"}, "notes_on_the_results": {"notes": ["Spin–orbit coupling doesn't change the gap in r²SCAN on this structure, and so is taken not to change HSE06's.", "The remaining notes are on the crystal's structure and ground state.", "The crystal lies 9 meV per atom above another structure of this formula, a measured one (COD 9000963) in space group C2/c."], "on_the_method": {"known_error": "In our tests on crystals other than halides to which it gave 4 to 6 eV, HSE06 missed 14 measured band gaps by 0.4 eV on average, nearly always too narrow, and 28 edges of absorption by as much, either way."}}, "run_times": {"this_property": ["HSE06 single point with band energies (10 atoms, 4×4×4 k-mesh, bands at 2 k-points): 14 s on 16 vCPUs (AMD EPYC).", "r²SCAN+SOC single point with band energies (10 atoms, 100 k-points, with a search for the band edges): 23 s on 16 vCPUs (AMD EPYC).", "Together these used 9.9 vCPU-minutes.", "Of these, the runs added for a study of the band edges with spin–orbit coupling used 6.1 vCPU-minutes."]}}